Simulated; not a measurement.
{"formula": "CuZrF6", "space_group": "P-1", "property": "infrared spectrum", "method": {"name": "r²SCAN, from the harmonic vibrations at Γ and the Born charges, with those charges from Berry phases, and with the electronic permittivity in HSE06", "program": "dft", "known_error": "In our tests of r²SCAN on 200 measured infrared and Raman lines of 41 crystals, half of the frequencies were within 1.6% and nine in ten within 7%, soft ones worst, but no intensity was compared with a measurement; none of those tests was on a magnet."}, "notes": ["In our tests HSE06's electronic permittivity was 5% below the measured one in MnO, and 7 to 25% below PBEsol+U's in four oxides.", "By symmetry, the optical modes are 9Ag, seen in Raman spectra alone; and 12Au, seen in infrared spectra alone.", "Only a few kinds of bond are examined in naming a mode's motion, so it may also stretch others.", "The lines are at their harmonic, transverse frequencies. Stability away from Γ wasn't calculated. Intensities are areas, averaged over directions and for a mole of the formula as it's written. A relative one has the largest as 100, and is null where symmetry forbids the line. Only the main shares of the kinetic energy are given.", "The remaining notes are on the crystal's structure and ground state.", "r²SCAN can choose the wrong magnetic order, or give one to a crystal that really has none."], "caution": "Some of these results are doubtful; see the notes after them.", "structure": {"cell": {"a": 5.218, "b": 5.287, "c": 5.51, "alpha": 62.31, "beta": 89.77, "gamma": 62.03}, "sites": [["Cu", "1a", 0, 0, 0], ["Zr", "1f", 0.5, 0, 0.5], ["F", "2i", 0.1414, 0.1042, 0.2429], ["F", "2i", 0.2386, 0.1133, 0.7523], ["F", "2i", 0.3823, 0.4767, 0.2623]], "relaxed_in": "r²SCAN", "starting_structure": "a calculated one from the Materials Project"}, "values": {"infrared_active_lines": 12, "strongest_line_cm-1": 494, "its_intensity_km_per_mol": 810, "total_intensity_km_per_mol": 2962, "highest_polar_longitudinal_frequency_cm-1": 659, "lines": [{"frequency_cm-1": 85, "symmetry": "Ag", "relative_intensity": null, "raman_active": true, "kinetic_energy": "F 100%"}, {"frequency_cm-1": 99, "symmetry": "Ag", "relative_intensity": null, "raman_active": true, "kinetic_energy": "F 100%"}, {"frequency_cm-1": 106, "symmetry": "Au", "relative_intensity": 7, "raman_active": false, "kinetic_energy": "F 92%"}, {"frequency_cm-1": 141, "symmetry": "Au", "relative_intensity": 4, "raman_active": false, "kinetic_energy": "F 78%"}, {"frequency_cm-1": 156, "symmetry": "Au", "relative_intensity": 5, "raman_active": false, "kinetic_energy": "F 81%"}, {"frequency_cm-1": 168, "symmetry": "Au", "relative_intensity": 20, "raman_active": false, "kinetic_energy": "Cu 59%, F 33%"}, {"frequency_cm-1": 177, "symmetry": "Ag", "relative_intensity": null, "raman_active": true, "kinetic_energy": "F 100%"}, {"frequency_cm-1": 187, "symmetry": "Au", "relative_intensity": 16, "raman_active": false, "kinetic_energy": "F 63%, Cu 19%, Zr 18%"}, {"frequency_cm-1": 196, "symmetry": "Au", "relative_intensity": 16, "raman_active": false, "kinetic_energy": "F 70%, Cu 17%"}, {"frequency_cm-1": 219, "symmetry": "Au", "relative_intensity": 8, "raman_active": false, "kinetic_energy": "F 58%, Zr 32%"}, {"frequency_cm-1": 240, "symmetry": "Ag", "relative_intensity": null, "raman_active": true, "kinetic_energy": "F 100%"}, {"frequency_cm-1": 246, "symmetry": "Ag", "relative_intensity": null, "raman_active": true, "kinetic_energy": "F 100%"}, {"frequency_cm-1": 257, "symmetry": "Ag", "relative_intensity": null, "raman_active": true, "kinetic_energy": "F 100%"}, {"frequency_cm-1": 334, "symmetry": "Au", "relative_intensity": 6, "raman_active": false, "kinetic_energy": "Cu 48%, Zr 27%, F 25%"}, {"frequency_cm-1": 340, "symmetry": "Au", "relative_intensity": 9, "raman_active": false, "kinetic_energy": "Cu 45%, F 28%, Zr 26%"}, {"frequency_cm-1": 373, "symmetry": "Ag", "relative_intensity": null, "raman_active": true, "kinetic_energy": "F 100%", "motion": "stretches Zr–F"}, {"frequency_cm-1": 485, "symmetry": "Ag", "relative_intensity": null, "raman_active": true, "kinetic_energy": "F 100%", "motion": "stretches Zr–F and Cu–F"}, {"frequency_cm-1": 494, "symmetry": "Au", "relative_intensity": 100, "raman_active": false, "kinetic_energy": "F 85%", "motion": "stretches Zr–F and Cu–F"}, {"frequency_cm-1": 497, "symmetry": "Au", "relative_intensity": 93, "raman_active": false, "kinetic_energy": "F 86%", "motion": "stretches Zr–F and Cu–F"}, {"frequency_cm-1": 512, "symmetry": "Au", "relative_intensity": 81, "raman_active": false, "kinetic_energy": "F 74%, Zr 26%", "motion": "stretches Zr–F"}, {"frequency_cm-1": 638, "symmetry": "Ag", "relative_intensity": null, "raman_active": true, "kinetic_energy": "F 100%", "motion": "stretches Zr–F and Cu–F"}]}, "ground_state": {"method": "r²SCAN", "program": "dft", "energy_above_hull_meV_per_atom": 44, "magnetic_order": "antiferromagnetic"}, "notes_on_the_results": {"notes": ["The second strongest line, at 497 cm⁻¹, is 93% as strong as the strongest, so a small error could make them change places.", "The Born charges, as means over directions and each element's atoms, are 2.37 for Cu, 4.88 for Zr and −1.21 for F. A line's dipole needn't follow from the mean Born charges, since their principal values run from −2.38 to −0.59 for F.", "The remaining notes are on the crystal's structure and ground state.", "The crystal's relaxation began in space group R-3 with 8 atoms in the primitive cell, and didn't keep that symmetry.", "Without a U, the gap in r²SCAN of a compound with moments on an open d shell can be several times too narrow."]}, "run_times": {"this_property": ["r²SCAN finite-difference Γ-point phonons with their ground state (16 atoms, 108 k-points, spin-polarised): 29 min on 16 vCPUs (AMD EPYC).", "r²SCAN single point with Berry-phase polarisation, 25 runs (16 atoms, 196 k-points, spin-polarised): 90 s to 2.6 min each on 16 vCPUs (AMD EPYC), summing to 54 min.", "HSE06 single point (16 atoms, 40 k-points, spin-polarised): 63 s on 16 vCPUs (AMD EPYC).", "HSE06 DFPT permittivity and Born charges with their ground state (16 atoms, 40 k-points, spin-polarised): 16 min on 32 vCPUs (AMD EPYC).", "Together these used 31 vCPU-hours."]}}